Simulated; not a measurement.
{"step": "Co(PF3)* → Co* + PF3*", "covered_by": "Si*, 18 in the cell, or 15.4 a nm²", "face": "CoSi(100)", "about": "Part of a network of reactions for the thermal atomic layer deposition of CoSi on itself. The slab was cut from the crystal at rev-vdW-DF2's lattice (a = 4.419 Å), and is 7.5 Å thick, with its lowest 50% of atoms held and Co and Si outermost. In rev-vdW-DF2 it had the lowest surface energy, by only 1 to 3%, of 29 endings of 6 low-index faces that aren't polar, each in its smallest cell, at chemical potentials midway between those of the film's equilibria with its two neighbouring solids. In rev-vdW-DF2's tests of this slab with Cl, CO and an adatom, a finer k-mesh than the energies' moved an energy of adsorption by up to 0.008 eV (0.5%), a wider cell (where the site was the same) by 0.005 eV (0.3%), and more held layers by 0.01 eV (0.7%), where the percentages are of those energies' mean size. The clean slab has no moment in rev-vdW-DF2, but r²SCAN+rVV10 has a magnetic state that is 20 meV an atom lower, which isn't used.", "method": "Plane-wave PAW DFT in our DFT code. rev-vdW-DF2 made the structures and vibrations, from starts that learned potentials proposed, and r²SCAN+rVV10, optB88-vdW and RPBE are single points on those structures. optB88-vdW is close kin to rev-vdW-DF2, so their agreement shows little. RPBE has no dispersion, so it binds large fragments too weakly, to the slab and to each other. A star marks what is adsorbed. Energies are electronic, with no zero-point energy unless they say so. PET-MAD ran with D3 dispersion. The slab is Co48Si48, with its lowest 48 atoms held, in a cell of 1.17 nm² by 27.5 Å, with a dipole correction. Its k-mesh is 2×2 shifted for structures and 3×3 for energies, which are extrapolated from a Gaussian smearing of 0.2 eV. Each energy had a search for lower electronic states. rev-vdW-DF2's also tested for a magnet, and the other methods have spin only where it found one. In a bond or a structure the slab's atoms are marked (s) and the layer's (l), and z is from the slab's highest atom under the layer alone. Atoms count as bonded within 1.22 times the sum of their covalent radii plus 0.1 Å, and hollows of different stacking aren't told apart. Wavenumbers are with the slab held still, so by the reduced mass the stretch of a bond to one of its atoms is too low, by up to about half where that atom is much the lighter. The layer is held still too, so the stretch of a heavy atom's bond to one of its light atoms can be several times too low. The layer serves as the surface. Its atoms stay near their places in the lowest arrangement found in which all touch the slab, and none of the slab's moves by over about 1.8 Å. Each energy is taken against that layer alone. Whatever the equation names is added to the whole layer. Whether such a layer would form, or last at a process's temperature, isn't tested here. Each reactant and product is at its lowest found, in a cell of its own with the whole layer.", "the_layer_alone_in_rev-vdW-DF2": {"copies_by_their_bonds": {"Si to 1 Co and 1 Si": 10, "Si to 1 Co and 2 Si": 2, "Si to 2 Co and 2 Si": 2, "Si to 2 Co and 3 Si": 2, "Si to 2 Co and 1 Si": 1, "Si to 1 Co": 1}, "contacts_of_bonding_length_between_copies": {"Si–Si": 27}}, "search": "The learned potential PET-MAD began 18 scans and 40 guesses with the bonds half made, and refined the lowest. DFT tried 2 of its lowest paths, and a lower one may exist. Moves between sites are taken to be faster than the step.", "known_errors": ["Against 15 barriers of small molecules on Ru, Rh, Ir and NiAl, derived from measurements (three are those of functionals that match molecular beams, one of them RPBE), the mean absolute error was 0.41 eV (46% of the mean size) in rev-vdW-DF2, 0.50 (55%) in r²SCAN+rVV10, 0.35 (39%) in optB88-vdW and 0.16 (18%) in RPBE. On average rev-vdW-DF2 put the 7 from the gas 0.56 eV (77%) too low, the 5 splittings on the surface 0.29 eV (31%) too low and the 3 recombinations 0.28 eV (22%) too high. In rev-vdW-DF2, 29 differences between them of over 0.2 eV (0.87 on average) were 58% off, and 86% had the right sign. So rev-vdW-DF2 missed our pass mark (0.2 eV and 25%, with differences under 50% off and 85% right in sign). RPBE met it. Trends between faces are barely tested. No measured case had a halogen, a precursor or a large ligand, or was on Mo or a silicide.", "In all 26 whole reactions that were checked against tabulated enthalpies (of metal halides, carbonyls and RuO₄), all four methods put the way from the gaseous precursor to the film too far uphill, by a mean 1.6 to 1.9 eV a molecule (47% to 57% of the mean size). Their spread doesn't show this error, and how it's shared among the steps is unknown.", "That check is of clean faces. Among spectators only two values were checked, water's binding among O on Ru and CO's barrier to burning among O on Rh (with 0.44 of a layer, against the measured 0.5), and the mean absolute error was 0.18 eV (20% of the mean size) in rev-vdW-DF2, 0.33 (37%) in r²SCAN+rVV10, 0.18 (21%) in optB88-vdW and 0.27 (30%) in RPBE. These are too few for a pass.", "A lower arrangement may exist. A fragment that is no step's reactant has seldom had such a start.", "Of 161 random states and tops on covered faces, a search twice as long from another seed found one lower by over 0.1 eV for 29 (18%), by 1.12 eV at most, and only a higher one for 25. It found one for 1 of the 2 that had none.", "In 14 random cases with no spin in the narrower cells, VASP's r²SCAN+rVV10 gave the saddles' heights over their two ends within 0.008 eV of this program's on average (1.0% of their mean size), and 0.04 eV at worst."], "outcome": "The top is a saddle that was converged on DFT's forces, with a negative curvature along its mode. DFT relaxations from its two sides gave the structures before and after it. Those could stop at 0.05 eV/Å, so either may be a shelf and no true minimum.", "top_above_the_reactants_eV": {"covered": {"rev-vdW-DF2": 0.94, "r²SCAN+rVV10": 1.08, "optB88-vdW": 0.96, "RPBE": 1.36, "range": "0.42 eV, 39% of their mean size (0.14 eV without RPBE)"}, "clean": {"rev-vdW-DF2": 0.45, "optB88-vdW": 0.42, "RPBE": 0.28}}, "top_above_the_products_eV": {"covered": {"rev-vdW-DF2": 0.43, "r²SCAN+rVV10": 0.5, "optB88-vdW": 0.34, "RPBE": 0.44, "range": "0.16 eV, 37% of their mean size (0.16 eV without RPBE)"}, "clean": {"rev-vdW-DF2": 0.43, "optB88-vdW": 0.41, "RPBE": 0.35}}, "reaction_energy_eV": {"covered": {"rev-vdW-DF2": 0.51, "r²SCAN+rVV10": 0.58, "optB88-vdW": 0.61, "RPBE": 0.92, "range": "0.41 eV, 63% of their mean size (0.10 eV without RPBE)", "signs": "agree"}, "clean": {"rev-vdW-DF2": 0.03, "r²SCAN+rVV10": 0.13, "optB88-vdW": 0.01, "RPBE": -0.07}}, "rise_of_the_top_from_the_clean_face_eV": {"rev-vdW-DF2": -0.78, "optB88-vdW": -0.73, "RPBE": -0.33, "range": "0.45 eV, 73% of their mean size (0.05 eV without RPBE)", "signs": "agree"}, "rates": {"about": "By transition-state theory, at kT/h over the highest in free energy of the top and the two sides, with no tunnelling, diffusion or count of equivalent paths. Where two fragments meet, a constant is per site, and is to be multiplied by both coverages. The adsorbate's atoms vibrate harmonically on a rigid slab, with imaginary modes and those under 50 cm⁻¹ raised to that, which understates the entropy of what is loosely bound. They leave out the layer's own vibrations and the entropy of its arrangements.", "°C": [200, 300, 400], "forward": {"rev-vdW-DF2_zero_point_change_to_the_top_eV": -0.04, "rev-vdW-DF2_prefactor_over_the_top_at_300_°C_per_s": "1.4e+13", "log10_rate_constant_per_s": {"rev-vdW-DF2": [3.5, 5.2, 6.4], "r²SCAN+rVV10": [2.0, 4.0, 5.4], "optB88-vdW": [3.3, 5.1, 6.3], "RPBE": [-1.0, 1.5, 3.3], "range": [4.5, 3.7, 3.1], "range_without_RPBE": [1.5, 1.2, 1.0]}}, "backward": {"rev-vdW-DF2_zero_point_change_to_the_top_eV": -0.03, "rev-vdW-DF2_prefactor_over_the_top_at_300_°C_per_s": "3.4e+13", "log10_rate_constant_per_s": {"rev-vdW-DF2": [9.1, 9.9, 10.5], "r²SCAN+rVV10": [8.4, 9.4, 10.0], "optB88-vdW": [10.1, 10.7, 11.2], "RPBE": [9.1, 9.9, 10.5], "range": [1.7, 1.3, 1.2], "range_without_RPBE": [1.7, 1.3, 1.2]}}}, "in_rev-vdW-DF2": {"apart": {"Co(PF3)*": "Co to 5 Si", "Co*": "Co to 2 Co and 6 Si", "PF3*": "P to 2 Si"}, "along_the_path": {"before": {"eV_against_the_top_on_the_structures_mesh": -0.56, "parting_Co1–P3_Å": 2.09, "bonded": "Co to 1 Co and 5 Si; P to 1 Si"}, "top": {"eV_against_the_top_on_the_structures_mesh": 0.0, "parting_Co1–P3_Å": 2.9, "bonded": "Co to 2 Co and 5 Si"}, "after": {"eV_against_the_top_on_the_structures_mesh": -0.37, "parting_Co1–P3_Å": 4.23, "bonded": "Co to 3 Co and 5 Si"}}, "at_the_top": {"bonds_to_the_slab_Å": {"Co1–Si(l)": [2.23, 2.24, 2.29], "Co1–Si(s)": [2.27, 2.28], "Co1–Co(s)": [2.64, 2.79]}, "own_bonds_Å": {"F2–P3": 1.6, "P3–F4": 1.6, "P3–F5": 1.6}, "bader_charge_e": -0.61, "bader_charges_e": {"Co1": -0.48, "F2": -0.8, "P3": 2.27, "F4": -0.8, "F5": -0.8}, "work_function_eV": {"the_layer_alone": 4.58, "with_it": 4.81}, "wavenumbers_cm-1": "76i 42 45 57 97 125 163 245 259 310 336 447 754 763 766", "structure_Å": "Co1 0.00 0.00 1.17; F2 0.70 1.93 4.91; P3 -0.07 0.94 3.91; F4 0.30 -0.40 4.71; F5 -1.53 1.10 4.55; Co(s) -1.70 0.22 -1.03; Si(s) 0.44 -0.76 -0.93; Si(s) -0.08 1.85 -0.17; Co(s) 2.14 0.85 -0.12; Si(l) -0.01 -2.07 1.98; Si(l) -2.18 0.51 1.28; Si(l) 2.12 -0.16 2.03"}}, "doubts": ["Some of these results are doubtful; see the notes after them."], "notes_on_the_results": {"doubts": ["Co(PF3)* moves an atom of the slab or the layer by 1.26 Å, so it doesn't simply lie on the face as that was cut.", "Co(PF3)* on the clean face has a moment, but r²SCAN+rVV10 would make the whole slab a magnet. So that method ran without spin, and its energy includes rev-vdW-DF2's change with spin, of -0.07 eV.", "Co* moves distant atoms of the slab or the layer by up to 0.74 Å, so its energy may include a change of the face itself.", "Co* on the clean face has a moment, but r²SCAN+rVV10 would make the whole slab a magnet. So that method ran without spin, and its energy includes rev-vdW-DF2's change with spin, of -0.08 eV.", "The top moves distant atoms of the slab or the layer by up to 0.72 Å, so its energy may include a change of the face itself.", "The clean face's top has a moment, but r²SCAN+rVV10 would make the whole slab a magnet. So that method ran without spin, and its energy includes rev-vdW-DF2's change with spin, of -0.32 eV."]}, "run_times": ["a search for a fragment's layers with the learned potential PET-MAD (120 atoms): 4,148 s on 16 vCPUs (AMD EPYC).", "anneals by molecular dynamics, and relaxations with a learned potential, and not DFT (114 atoms): 152 s on one shared H100.", "relaxations with a learned potential, and not DFT (114 atoms): 2 s on one shared H100.", "rev-vdW-DF2 relaxation of a slab in our DFT code, 5 runs (114 atoms): 94 to 713 s each on 16 vCPUs (AMD EPYC, Intel Xeon).", "rev-vdW-DF2 single point on a slab in our DFT code, with a search for lower electronic states, 4 runs (114 to 119 atoms): 37 to 1,071 s each on 16 vCPUs (AMD EPYC, Intel Xeon).", "a search for a fragment's poses with the learned potential PET-MAD (119 atoms): 1,442 s on 16 vCPUs (AMD EPYC).", "a search for a step's saddles with the learned potential PET-MAD (119 atoms): 2,892 s on 16 vCPUs (AMD EPYC).", "rev-vdW-DF2 search for a saddle and its ends in our DFT code, with the learned potential PET-MAD choosing the steps (119 atoms): 1,349 s on 16 vCPUs (Intel Xeon).", "r²SCAN+rVV10 single point on a slab in our DFT code, with a search for lower electronic states, 2 runs (114 to 119 atoms): 227 to 432 s each on 16 vCPUs (AMD EPYC, Intel Xeon).", "optB88-vdW single point on a slab in our DFT code, with a search for lower electronic states, 2 runs (114 to 119 atoms): 81 to 168 s each on 16 vCPUs (Intel Xeon).", "RPBE single point on a slab in our DFT code, with a search for lower electronic states, 2 runs (114 to 119 atoms): 49 to 75 s each on 16 vCPUs (AMD EPYC, Intel Xeon).", "rev-vdW-DF2 force constants of an adsorbate by finite differences in our DFT code (119 atoms): 498 s on 16 vCPUs (AMD EPYC)."]}